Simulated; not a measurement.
{"formula": "Sc2S3", "space_group": "Fddd", "property": "Seebeck coefficient against doping and temperature", "of": {"carriers": "holes"}, "method": {"name": "Boltzmann equation at a constant relaxation time, on r²SCAN's bands with spin–orbit coupling", "program": "The DFT code and BoltzTraP2 26.3.1", "known_error": "In our only tests with gaps over 1 eV in r²SCAN, on three oxides and TiCoSb, whose gaps reach 2.2 eV, it fell short of all 14 measured coefficients, typically by a third. Our checks add no k-points between the lines that a note describes, so a value can occasionally be off by several times what they show, above all where many bands cross near an edge, as in a supercell."}, "notes": ["Each mass is that of one parabolic band with as many holes and the same conductivity or Seebeck coefficient.", "The values without an axis are for grains of all orientations side by side.", "While one sign of carrier conducts, the coefficient depends on how the relaxation time changes with energy, and not on its length. The second set of values has scattering in proportion to the density of states, which in doped crystals missed measurements by more, nearly always falling short, and sometimes had the wrong sign.", "Doping only moves the Fermi level in the static crystal's bands, which is crude at 10²¹ per cm³. Phonon drag and polarons are left out, and whether the crystal can be so doped or so heated isn't calculated.", "The remaining notes are on the crystal's structure and ground state.", "The gap in r²SCAN is typically 20 to 30% too narrow, by our tests."], "structure": {"origin_choice": 2, "cell": {"a": 7.413, "b": 10.42, "c": 22.12}, "sites": [["Sc", "16g", 0.125, 0.125, 0.0414], ["Sc", "16g", 0.125, 0.125, 0.3774], ["S", "16e", 0.3653, 0.125, 0.125], ["S", "32h", 0.1166, 0.3702, 0.2056]], "relaxed_in": "r²SCAN", "starting_structure": "a calculated one from the Materials Project"}, "values": {"net_doping_per_cm3": [1e+18, 1e+19, 1e+20, 1e+21], "seebeck_coefficient_microvolt_per_K": {"300 K": [510, 315, 146, 47], "600 K": [623, 426, 238, 90], "900 K": [682, 488, 294, 124]}, "seebeck_coefficient_with_scattering_by_density_of_states_microvolt_per_K": {"300 K": [443, 249, 87, 21], "600 K": [546, 349, 166, 42], "900 K": [604, 410, 219, 65]}, "seebeck_coefficient_by_axis_microvolt_per_K": {"a": {"300 K": [509, 314, 145, 50], "600 K": [623, 426, 239, 93], "900 K": [684, 490, 297, 128]}, "b": {"300 K": [510, 315, 146, 51], "600 K": [626, 428, 241, 96], "900 K": [687, 493, 300, 132]}, "c": {"300 K": [512, 317, 147, 39], "600 K": [620, 423, 234, 77], "900 K": [673, 478, 284, 109]}}, "conductivity_over_relaxation_time_1e18_per_ohm_m_s": {"300 K": [0.035, 0.35, 3.3, 28], "600 K": [0.031, 0.31, 3.0, 26], "900 K": [0.028, 0.28, 2.8, 24]}, "conductivity_over_relaxation_time_by_axis_1e18_per_ohm_m_s": {"a": {"300 K": [0.035, 0.35, 3.3, 27], "600 K": [0.031, 0.31, 3.0, 26], "900 K": [0.028, 0.28, 2.8, 24]}, "b": {"300 K": [0.038, 0.37, 3.5, 30], "600 K": [0.034, 0.34, 3.3, 29], "900 K": [0.031, 0.31, 3.0, 27]}, "c": {"300 K": [0.033, 0.33, 3.1, 25], "600 K": [0.029, 0.29, 2.8, 23], "900 K": [0.026, 0.26, 2.5, 20]}}, "undoped_seebeck_coefficient_microvolt_per_K": {"600 K": -306, "900 K": -226}, "undoped_seebeck_coefficient_with_scattering_by_density_of_states_microvolt_per_K": {"600 K": -284, "900 K": -253}, "undoped_seebeck_coefficient_by_axis_microvolt_per_K": {"a": {"600 K": -340, "900 K": -270}, "b": {"600 K": -338, "900 K": -222}, "c": {"600 K": -227, "900 K": -177}}, "undoped_conductivity_over_relaxation_time_1e18_per_ohm_m_s": {"600 K": 1.7e-05, "900 K": 0.0026}, "undoped_conductivity_over_relaxation_time_by_axis_1e18_per_ohm_m_s": {"a": {"600 K": 1.8e-05, "900 K": 0.0027}, "b": {"600 K": 1.9e-05, "900 K": 0.0028}, "c": {"600 K": 1.5e-05, "900 K": 0.0022}}, "undoped_carriers_of_each_sign_per_cm3": {"600 K": 210000000000000.0, "900 K": 3.4e+16}, "fermi_level_below_the_valence_band_top_eV": {"300 K": [-0.08, -0.02, 0.06, 0.24], "600 K": [-0.23, -0.11, 0.02, 0.23], "900 K": [-0.41, -0.23, -0.05, 0.2]}, "conductivity_mass_in_electron_masses": {"300 K": [0.79, 0.8, 0.86, 1.0], "600 K": [0.9, 0.9, 0.93, 1.1], "900 K": [1.0, 1.0, 1.0, 1.2]}, "seebeck_mass_in_electron_masses": {"300 K": [1.1, 1.1, 1.3, 1.6], "600 K": [1.4, 1.4, 1.4, 1.6], "900 K": [1.5, 1.5, 1.5, 1.6]}, "highest_power_factor_over_relaxation_time_1e10_W_per_m_K2_s": {"300 K": 8.2, "600 K": 23, "900 K": 38}, "doping_at_that_power_factor_per_cm3": {"300 K": 4e+20, "600 K": 5e+20, "900 K": 7e+20}, "seebeck_coefficient_at_that_power_factor_microvolt_per_K": {"300 K": 84, "600 K": 131, "900 K": 152}, "with_a_coefficient_of_at_least_100_microvolt_per_K": {"highest_power_factor_over_relaxation_time_1e10_W_per_m_K2_s": {"300 K": 8.0}, "doping_at_that_power_factor_per_cm3": {"300 K": 3e+20}, "seebeck_coefficient_at_that_power_factor_microvolt_per_K": {"300 K": 101}}, "gap_of_these_bands_eV": 1.35}, "ground_state": {"method": "r²SCAN", "program": "dft", "energy_above_hull_meV_per_atom": 0, "magnetic_order": "none"}, "notes_on_the_results": {"notes": ["The bands have a gap of 1.35 eV, against a gap of 1.38 eV without spin–orbit coupling.", "Within 0.3 eV of their top, the valence bands have maxima at Γ (one valley, shared by 2 bands) and at Γ (one valley, 0.10 eV lower).", "The sums count the calculated bands' states within 1.2 eV of the band edges, with BoltzTraP2's limit on the Fermi function's argument (fd._FD_XMAX) set to 60. For the second set, our script finds the mean squared velocity at each energy in bins of 0.005 meV, on up to eight randomly shifted k-meshes.", "BoltzTraP2 interpolated the bands from 828 k-points that symmetry leaves distinct, and misses further points near the edges by about 1 meV. The crystal's lattice planes lie up to 11.1 Å apart, so each k-point near a band edge was put on a line of 16 across the zone, at right angles to those planes. As a check, the sums were repeated with lines of half as many, and with a Fourier series that is smoother from one line to the next, each time with other random shifts. That changes the given tables of Seebeck coefficients and conductivities by 2% or less, with a coefficient's size taken as at least 86 μV/K and at most 500.", "The undoped values hang on the gap, and the coefficient above all on the assumption that electrons and holes have the same relaxation time. At 600 and 900 K they hold only for a perfect crystal, since a real one's defects can outnumber so few carriers. At 300 K so few carriers cross the gap that they aren't given.", "The highest power factor is sought among the dopings of 10¹⁷ to 10²¹ per cm³ that give the coefficient the carriers' own sign, and leave the Fermi level within 0.5 eV of the gap. At 300 K its coefficient is under 100 μV/K in size, so the carriers' own conduction of heat would leave a poor thermoelectric."]}, "run_times": {"this_property": ["r²SCAN+SOC single point with band energies, 6 runs (20 atoms, 24 k-points): from 70 s (bands at 26 k-points) to 15 min (bands at 206 k-points) on 16 vCPUs, summing to 54 min.", "BoltzTraP2, band interpolation and Boltzmann transport, 3 runs (20 atoms, 14 bands): from 10 s (436 irreducible k-points) to 18 s (828 irreducible k-points) on 4 vCPUs (AMD EPYC), summing to 41 s.", "BoltzTraP2, band interpolation and search for valleys (20 atoms, 14 bands, 216 irreducible k-points): 2 s on 4 vCPUs (AMD EPYC).", "Together these used 14 vCPU-hours."]}}